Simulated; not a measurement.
{"formula": "Mg3Sb2", "space_group": "Ia-3", "property": "Bader charges", "method": {"name": "r²SCAN+rVV10, with Bader's analysis of the density", "program": "our DFT code", "known_error": "In our tests on over 100 crystals, our DFT code's and VASP's mean charges of an element differed by 0.01 e in the median, and by about 0.3 e at most, in perchlorates, where our DFT code's match a calculation with all the electrons."}, "notes": ["A Bader charge is not an oxidation state: in a salt it's usually smaller, and in an alloy it also counts how the atoms share the space.", "Our own script averages the atoms' charges, and gives any maximum of the density on a bond between two like atoms of a non-metal or metalloid to those atoms.", "The values leave out spin–orbit coupling.", "The remaining notes are on the crystal's structure and ground state.", "The gap in r²SCAN+rVV10 is typically 20 to 30% too narrow, by our tests.", "With spin–orbit coupling a gap in r²SCAN+rVV10 is usually too narrow, so it needn't be nearer the real one than the gap without."], "caution": "The crystal's structure or ground state is in some doubt; see the notes after the results.", "structure": {"cell": {"a": 13.268}, "sites": [["Mg", "48e", 0.1099, 0.1334, 0.6279], ["Sb", "8a", 0, 0, 0], ["Sb", "24d", 0.2662, 0, 0.25]], "relaxed_in": "r²SCAN+rVV10", "starting_structure": "a calculated one from the Materials Project"}, "values": {"mean_charges_e": {"Mg": 1.57, "Sb": -2.35}, "mean_basin_volumes_Å3": {"Mg": 8.0, "Sb": 61.0}}, "ground_state": {"method": "r²SCAN+rVV10", "program": "our DFT code", "energy_above_hull_meV_per_atom": 0, "magnetic_order": "none"}, "notes_on_the_results": {"notes": ["The remaining notes are on the crystal's structure and ground state.", "The ground state's band edges weren't searched for again with spin–orbit coupling, so its gap with that may be too wide."]}, "run_times": {"this_property": ["Our DFT code, r²SCAN+rVV10 single point with Bader charges (40 atoms, 32 k-points): 43 s on 16 vCPUs (Intel Xeon)."]}}